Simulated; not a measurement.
{"formula": "Cd3(TeO3)2Br2", "space_group": "C2/m", "property": "refractive index and optical absorption", "method": {"name": "r²SCAN+rVV10 by independent particles, moved to HSE06's gap, without excitons, local fields, phonons or spin–orbit coupling", "program": "dft", "known_error": "In our tests on 54 crystals with direct gaps over 1.2 eV, it missed the refractive index measured below the gap by 3% on average, while Abbe numbers were about a quarter too high, and absorption near the edge was often only half the measured."}, "notes": ["If p, d or f levels of Te form a band edge, spin–orbit coupling mixes them, which can brighten a weak or forbidden transition, though not one that parity forbids, and can shrink the spread between polarisations.", "The onsets share the error of HSE06's gap. In our tests on 31 oxides and halides of Zn, Cd, Ga, In, Ge, Sn or Sb, HSE06's gap was nearly always narrower than the measured one, by 0.55 eV on average.", "Coordinates of k are in the reciprocal axes of the conventional cell.", "The remaining notes are on the crystal's structure and ground state.", "The gap in r²SCAN+rVV10 is typically 20 to 30% too narrow, by our tests."], "caution": "The crystal's structure or ground state is in some doubt; see the notes after the results.", "values": {"refractive_index_at_long_wavelengths": 2.0, "electronic_permittivity": 4.01, "refractive_index_at_589_nm": 2.06, "refractive_index_at_589_nm_by_polarisation": {"along b": 2.03, "nearly perpendicular to the ab plane": 2.04, "at 5° from a": 2.12}, "birefringence_at_long_wavelengths": 0.09, "birefringence_at_589_nm": 0.097, "abbe_number": 23, "onset_of_direct_absorption_at_1_per_μm_eV": 3.97, "onset_above_band_gap_eV": 0.21, "onset_of_direct_absorption_at_10_per_μm_eV": 4.7, "direct_absorption_at_589_nm_per_μm": 0, "efficiency_of_an_ideal_solar_cell_0.5_μm_thick_by_direct_absorption_percent": 0.0}, "structure": {"cell": {"a": 10.221, "b": 6.911, "c": 7.934, "beta": 117.24}, "sites": [["Cd", "2a", 0, 0, 0], ["Cd", "4i", 0.4659, 0, 0.2067], ["Te", "4i", 0.1499, 0, 0.7241], ["Br", "4i", 0.2909, 0, 0.3897], ["O", "4i", 0.3515, 0, 0.8793], ["O", "8j", 0.085, 0.1871, 0.8412]], "relaxed_in": "r²SCAN+rVV10", "starting_structure": "a calculated one from the Open Quantum Materials Database"}, "ground_state": {"method": "r²SCAN+rVV10", "program": "dft", "energy_above_hull_meV_per_atom": 44, "magnetic_order": "none"}, "notes_on_the_results": {"notes": ["Every transition is moved up by 0.83 eV, which makes the least direct gap 3.92 eV, as in HSE06. The band gap in HSE06 is 3.77 eV, and without phonons nothing is absorbed between the two.", "The transition across r²SCAN+rVV10's least direct gap, at a point near k = (0, 0.33, 0), is weak: its Kane energy 2|p|²/m is 0.32 eV, as a mean over polarisations. The first transition at that point whose mean Kane energy is 1 eV or more lies 1.32 eV higher.", "Some polarisation reaches 1 per μm at 3.94 eV, and at 4.29 eV all of them do, a spread of 0.35 eV. The first polarisation lies perpendicular to the bc plane and the last along b, 90° apart.", "Up to 11 eV, the mean ε₂, smoothed by 0.1 eV, has peaks of 5.5 at 6.1 eV and 4.3 at 7.8 eV.", "The remaining notes are on the crystal's structure and ground state.", "The crystal's strongest bonds, judged by their lengths, formed layers before its relaxation, and now form a three-dimensional network."]}, "run_times": {"this_property": ["HSE06 single point with band energies (13 atoms, 45 k-points, bands at 7 k-points): 26 s on 16 vCPUs (Intel Xeon).", "r²SCAN+rVV10 single point with independent-particle optics (13 atoms, 75 k-points, 120 bands, k·p interpolation between the k-points): 86 s on 4 vCPUs (Intel Xeon).", "r²SCAN+rVV10 single point with independent-particle optics (13 atoms, 75 k-points, 1 k-point for the optics, 24 empty bands): 56 s on 4 vCPUs (Intel Xeon).", "Together these used 16 vCPU-minutes."]}}